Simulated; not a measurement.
{"step": "SiH2I2* → SiH2I* + I*", "covered_by": "I*, 6 in the cell, or 5.7 a nm²", "face": "δ-Ni₂Si(100)", "about": "Part of a network of reactions for the thermal atomic layer deposition of Ni2Si on itself. The slab was cut from the crystal at rev-vdW-DF2's lattice (a = 5.016, b = 3.715, c = 7.040 Å), and is 6.9 Å thick, with its lowest 44% of atoms held and Ni outermost. In rev-vdW-DF2 it had the lowest surface energy, by only 1 to 3%, of 57 endings of 9 low-index faces that aren't polar, each in its smallest cell, at chemical potentials midway between those of the film's equilibria with its two neighbouring solids. In rev-vdW-DF2's tests of this slab with Cl, CO and an adatom, a finer k-mesh than the energies' moved an energy of adsorption by up to 0.007 eV (0.5%), a wider cell (where the site was the same) by 0.009 eV (0.7%), and more held layers by 0.07 eV (5.0%), where the percentages are of those energies' mean size. The film is taken to be this form of the crystal, though it may grow in another, or be amorphous.", "method": "Plane-wave PAW DFT in our DFT code. rev-vdW-DF2 made the structures and vibrations, from starts that learned potentials proposed, and r²SCAN+rVV10, optB88-vdW and RPBE are single points on those structures. optB88-vdW is close kin to rev-vdW-DF2, so their agreement shows little. RPBE has no dispersion, so it binds large fragments too weakly, to the slab and to each other. A star marks what is adsorbed. Energies are electronic, with no zero-point energy unless they say so. PET-MAD ran with D3 dispersion. The slab is Ni48Si24, with its lowest 32 atoms held, in a cell of 1.05 nm² by 25 Å, with a dipole correction. Its k-mesh is 2×2 shifted for structures and 3×3 for energies, which are extrapolated from a Gaussian smearing of 0.2 eV. Each energy had a search for lower electronic states. rev-vdW-DF2's also tested for a magnet, and the other methods have spin only where it found one. In a bond or a structure the slab's atoms are marked (s) and the layer's (l), and z is from the slab's highest atom under the layer alone. Atoms count as bonded within 1.22 times the sum of their covalent radii plus 0.1 Å, and hollows of different stacking aren't told apart. Wavenumbers are with the slab held still, so by the reduced mass the stretch of a bond to one of its atoms is too low, by up to about half where that atom is much the lighter. The layer is held still too, so the stretch of a heavy atom's bond to one of its light atoms can be several times too low. The layer's copies are spectators, and whatever the equation names is added to them. Every structure has that same count, which stay whole on the slab but are arranged anew, and its energy is taken against the layer alone, as its own search arranged it, which needn't be the lowest way. What is added can squeeze the spectators into the rest of a small cell, which can cost more than on a wide face at this coverage. Only a metal atom that is added, bare or in a complex, may bond to spectators, and not if one of its ligands is their like. Any other bond to one counts as another species, and so as another step. Whether such a layer would form, or last at a process's temperature, isn't tested here. Each reactant and product is at its lowest found, in a cell of its own with the whole layer. But SiH2I2* was sought by landing the free molecule, so a lower form may lie behind a barrier. A path may pass through such a form, and the values still count from the given one.", "the_layer_alone_in_rev-vdW-DF2": {"copies_by_their_bonds": {"I to 1 Ni and 1 Si": 4, "I to 2 Ni": 2}}, "search": "The learned potential PET-MAD began 18 scans and 40 guesses with the bonds half made, tried tops in 64 further arrangements of the spectators, and refined the lowest. Another search began from a low pose of SiH2I2* that DFT had relaxed. DFT tried only the lowest few paths, and a lower one may exist. Moves between sites, of the spectators too, are taken to be faster than the step.", "known_errors": ["Against 15 barriers of small molecules on Ru, Rh, Ir and NiAl, derived from measurements (three are those of functionals that match molecular beams, one of them RPBE), the mean absolute error was 0.41 eV (46% of the mean size) in rev-vdW-DF2, 0.50 (55%) in r²SCAN+rVV10, 0.35 (39%) in optB88-vdW and 0.16 (18%) in RPBE. On average rev-vdW-DF2 put the 7 from the gas 0.56 eV (77%) too low, the 5 splittings on the surface 0.29 eV (31%) too low and the 3 recombinations 0.28 eV (22%) too high. In rev-vdW-DF2, 29 differences between them of over 0.2 eV (0.87 on average) were 58% off, and 86% had the right sign. So rev-vdW-DF2 missed our pass mark (0.2 eV and 25%, with differences under 50% off and 85% right in sign). RPBE met it. Trends between faces are barely tested. No measured case had a halogen, a precursor or a large ligand, or was on Mo or a silicide.", "That check is of clean faces. Among spectators only two values were checked, water's binding among O on Ru and CO's barrier to burning among O on Rh (with 0.44 of a layer, against the measured 0.5), and the mean absolute error was 0.18 eV (20% of the mean size) in rev-vdW-DF2, 0.33 (37%) in r²SCAN+rVV10, 0.18 (21%) in optB88-vdW and 0.27 (30%) in RPBE. These are too few for a pass.", "A lower arrangement may exist. A fragment that is no step's reactant has seldom had such a start.", "Of 161 random states and tops on covered faces, a search twice as long from another seed found one lower by over 0.1 eV for 29 (18%), by 1.12 eV at most, and only a higher one for 25. It found one for 1 of the 2 that had none.", "In 14 random cases with no spin in the narrower cells, VASP's r²SCAN+rVV10 gave the saddles' heights over their two ends within 0.008 eV of this program's on average (1.0% of their mean size), and 0.04 eV at worst."], "outcome": "The top is a saddle that was converged on DFT's forces, with a negative curvature along its mode. DFT relaxations from its two sides gave the structures before and after it. Those could stop at 0.05 eV/Å, so either may be a shelf and no true minimum.", "top_above_the_reactants_eV": {"covered": {"rev-vdW-DF2": 0.88, "r²SCAN+rVV10": 0.66, "optB88-vdW": 1.04, "RPBE": 1.06, "range": "0.40 eV, 44% of their mean size (0.38 eV without RPBE)"}, "clean": {"rev-vdW-DF2": 0.3, "r²SCAN+rVV10": 0.34, "optB88-vdW": 0.27, "RPBE": 0.26}}, "top_above_the_free_molecule_eV": {"covered": {"rev-vdW-DF2": -0.25, "r²SCAN+rVV10": -0.48, "optB88-vdW": -0.02, "RPBE": 1.93, "range": "2.41 eV, 360% of their mean size (0.46 eV without RPBE)", "signs": "differ, but only by RPBE's"}, "clean": {"rev-vdW-DF2": -2.34, "r²SCAN+rVV10": -2.51, "optB88-vdW": -2.25, "RPBE": -1.08}}, "top_above_the_products_eV": {"covered": {"rev-vdW-DF2": 1.13, "r²SCAN+rVV10": 1.24, "optB88-vdW": 1.02, "RPBE": 0.65, "range": "0.59 eV, 58% of their mean size (0.22 eV without RPBE)"}, "clean": {"rev-vdW-DF2": 1.3, "r²SCAN+rVV10": 1.58, "optB88-vdW": 1.15, "RPBE": 1.29}}, "reaction_energy_eV": {"covered": {"rev-vdW-DF2": -0.25, "r²SCAN+rVV10": -0.58, "optB88-vdW": 0.02, "RPBE": 0.41, "range": "0.99 eV, 314% of their mean size (0.60 eV without RPBE)", "signs": "differ, but only by RPBE's"}}, "rise_of_the_top_from_the_clean_face_eV": {"rev-vdW-DF2": 2.09, "r²SCAN+rVV10": 2.03, "optB88-vdW": 2.23, "RPBE": 3.01, "range": "0.98 eV, 42% of their mean size (0.20 eV without RPBE)", "signs": "agree"}, "entrance": "PET-MAD pressed the molecule through the layer onto the slab and lifted it off in several ways, and DFT relaxed only the highest point of the lowest one or two, with the height of its centre held and springs that keep its bonds from stretching far, which can raise it. A point whose layer then moved by over 0.8 Å is passed over, so the easiest way in may be lower. It lay 4.4 Å from the slab, and at -0.38 eV against the free molecule in rev-vdW-DF2. So no clear barrier over the gas was seen, but the potential may hide one further in. The layer moved by up to 0.3 Å in that relaxation, so a point further in may lie higher.", "rates": {"about": "By transition-state theory, at kT/h over the highest in free energy of the top and the two sides, with no tunnelling, diffusion or count of equivalent paths. Where two fragments meet, a constant is per site, and is to be multiplied by both coverages. The adsorbate's atoms vibrate harmonically on a rigid slab, with imaginary modes and those under 50 cm⁻¹ raised to that, which understates the entropy of what is loosely bound. They leave out the layer's own vibrations and the entropy of its arrangements.", "°C": [200, 300, 400], "forward": {"rev-vdW-DF2_zero_point_change_to_the_top_eV": -0.01, "rev-vdW-DF2_prefactor_over_the_top_at_300_°C_per_s": "2.9e+12", "log10_rate_constant_per_s": {"rev-vdW-DF2": [3.1, 4.8, 5.9], "r²SCAN+rVV10": [5.5, 6.7, 7.6], "optB88-vdW": [1.5, 3.4, 4.8], "RPBE": [1.2, 3.2, 4.5], "range": [4.3, 3.5, 3.1], "range_without_RPBE": [4.0, 3.3, 2.8]}}, "backward": {"rev-vdW-DF2_zero_point_change_to_the_top_eV": -0.02, "rev-vdW-DF2_prefactor_over_the_top_at_300_°C_per_s": "3.8e+12", "log10_rate_constant_per_s": {"rev-vdW-DF2": [0.8, 2.9, 4.3], "r²SCAN+rVV10": [-0.3, 1.9, 3.5], "optB88-vdW": [2.0, 3.8, 5.1], "RPBE": [5.9, 7.0, 7.9], "range": [6.2, 5.1, 4.4], "range_without_RPBE": [2.3, 1.9, 1.6]}}, "from_the_gas": {"about": "Of an ideal gas that is trapped at every collision, and then either leaves or takes this step, on 15 sites a nm². It assumes a free way to where the path begins, which may be a ready hole in the layer, so the real chance may be orders of magnitude lower.", "collisions_per_site_and_s_at_10_Pa": [4800.0, 4400.0, 4000.0], "log10_chance_per_collision_if_the_way_in_is_free": {"rev-vdW-DF2": [-2.6, -2.9, -3.1], "r²SCAN+rVV10": [-0.3, -0.9, -1.3], "optB88-vdW": [-5.0, -4.9, -4.8], "RPBE": [-25.7, -22.0, -19.4], "range": [25.4, 21.1, 18.1], "range_without_RPBE": [4.7, 4.0, 3.5]}}}, "in_rev-vdW-DF2": {"apart": {"SiH2I2*": "Si to 1 Ni; H to 1 Ni; I to 1 Ni", "I*": "I to 1 Ni and 1 Si", "SiH2I*": "Si to 2 Ni; I to 2 Ni"}, "along_the_path": {"before": {"eV_against_the_top_on_the_structures_mesh": -0.85, "parting_Si2–I5_Å": 2.65, "bonded": "Si to 1 Ni; H to 1 Ni; I to 1 Ni"}, "top": {"eV_against_the_top_on_the_structures_mesh": 0.0, "parting_Si2–I5_Å": 3.24, "bonded": "Si to 1 Ni and 1 Si; H to 1 Ni; I to 1 Ni and 1 Si"}, "after": {"eV_against_the_top_on_the_structures_mesh": -0.34, "parting_Si2–I5_Å": 3.81, "bonded": "Si to 1 Ni and 1 Si; H to 1 Ni; I to 1 Ni and 1 Si"}}, "at_the_top": {"bonds_to_the_slab_Å": {"Si2–Ni(s)": [2.3], "Si2–Si(s)": [2.6], "H3–Ni(s)": [1.58], "I5–Ni(s)": [2.56], "I5–Si(s)": [2.75]}, "own_bonds_Å": {"I1–Si2": 2.51, "Si2–H3": 1.72, "Si2–H4": 1.48}, "bader_charge_e": -0.22, "bader_charges_e": {"I1": -0.42, "Si2": 1.43, "H3": -0.4, "H4": -0.61, "I5": -0.22}, "work_function_eV": {"the_layer_alone": 5.16, "with_it": 5.04}, "wavenumbers_cm-1": "51i 41 47 67 70 111 135 162 351 402 629 746 1002 1529 2129", "to_the_nearest_spectators_Å": ["H4–I(l) 2.61", "I5–I(l) 3.74", "I1–I(l) 3.78"], "structure_Å": "I1 0.00 0.00 3.75; Si2 0.15 -1.08 1.49; H3 -1.44 -0.96 0.84; H4 -0.05 -2.45 2.03; I5 2.60 -3.19 1.69; Si(s) 0.87 0.24 -0.62; Ni(s) -0.83 -1.33 -0.57; Si(s) 3.51 -2.26 -0.73; Ni(s) 1.92 -3.92 -0.66; I(l) -1.34 -4.72 1.84; I(l) 5.24 -5.84 1.69; I(l) 0.92 3.13 1.84"}}, "notes": ["In RPBE the reactant lies above the free molecule at this structure, so barriers and rates from that state mean little there."], "doubts": ["Some of these results are doubtful; see the notes after them."], "notes_on_the_results": {"doubts": ["In rev-vdW-DF2 2 of 6 starts of SiH2I2* didn't stay as they were. The lowest of those became SiHI2* + H*, 0.34 eV above the given state, which may be short-lived.", "In rev-vdW-DF2 2 of 5 starts of SiH2I2* on the clean face didn't stay as they were. The lowest of those became SiHI2* + H*, 0.02 eV below the given state, which may be short-lived.", "On PET-MAD 56 of 112 starts of SiH2I2* on the clean face broke up, so it may split as it lands. Its state is only the lowest that stayed whole.", "In rev-vdW-DF2 1 of 5 starts of SiH2I* didn't stay as they were. The lowest of those became SiHI* + H*, 0.01 eV above the given state, which may be short-lived.", "SiH2I* on the clean face has a pose 0.11 eV lower in rev-vdW-DF2 that counts as broken, though its Si–I distance is only 3.35 Å, so its energy depends on where a bond is taken to end.", "In rev-vdW-DF2 1 of 6 starts of SiH2I* on the clean face didn't stay as they were. The lowest of those became SiH2* + I*, 0.11 eV below the given state, which may be short-lived."]}, "run_times": ["a search for a fragment's layers with the learned potential PET-MAD (82 atoms): 1,012 s on 16 vCPUs (AMD EPYC).", "anneals by molecular dynamics, and relaxations with a learned potential, and not DFT (78 atoms): 115 s on one shared H100.", "relaxations with a learned potential, and not DFT (78 atoms): 1 s on one shared H100.", "rev-vdW-DF2 relaxation of a slab in our DFT code, 4 runs (78 atoms): 66 to 97 s each on 16 vCPUs (AMD EPYC).", "rev-vdW-DF2 single point on a slab in our DFT code, with a search for lower electronic states, 4 runs (78 to 83 atoms): 25 to 434 s each on 16 vCPUs (AMD EPYC, Intel Xeon).", "a search for a fragment's poses with the learned potential PET-MAD (77 atoms): 854 s on 16 vCPUs (Intel Xeon).", "a search for a step's saddles with the learned potential PET-MAD, 3 runs (77 to 83 atoms): 779 to 1,693 s each on 16 vCPUs (AMD EPYC, Intel Xeon).", "a search for a fragment's poses among spectators with the learned potential PET-MAD (83 atoms): 613 s on 16 vCPUs (AMD EPYC).", "rev-vdW-DF2 search for a saddle and its ends in our DFT code, with the learned potential PET-MAD choosing the steps, 2 runs (83 atoms): 805 to 809 s each on 16 vCPUs (AMD EPYC, Intel Xeon).", "r²SCAN+rVV10 single point on a slab in our DFT code, with a search for lower electronic states, 2 runs (78 to 83 atoms): 127 to 329 s each on 16 vCPUs (AMD EPYC, Intel Xeon).", "optB88-vdW single point on a slab in our DFT code, with a search for lower electronic states, 2 runs (78 to 83 atoms): 44 to 61 s each on 16 vCPUs (AMD EPYC, Intel Xeon).", "RPBE single point on a slab in our DFT code, with a search for lower electronic states, 2 runs (78 to 83 atoms): 38 to 70 s each on 16 vCPUs (AMD EPYC).", "rev-vdW-DF2 force constants of an adsorbate by finite differences in our DFT code (83 atoms): 1,132 s on 16 vCPUs (Intel Xeon)."]}